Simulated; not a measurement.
{"formula": "Li2Fe(PO4)2", "space_group": "P-1", "property": "band gap", "method": {"name": "HSE06, without phonons or spin–orbit coupling", "program": "dft", "known_error": "In our tests on 44 magnetic insulators of 3d metals, HSE06 missed the measured gap, mostly an edge of absorption, by 0.7 eV on average, and was usually too wide."}, "notes": ["Whether the gap is direct is judged in the zone of the magnetic cell, which is twice as large as the crystal's primitive cell and folds its bands.", "Excitations within a partly filled d shell can absorb light far below this gap.", "The remaining notes are on the crystal's structure and ground state.", "r²SCAN+U can choose the wrong magnetic order, or give one to a crystal that really has none."], "values": {"band_gap_eV": 2.52, "gap_type": "direct", "least_direct_gap_eV": 2.52, "sizes_of_the_largest_moments_within_atomic_spheres_μB": {"Fe": 4.13, "O": 0.36}}, "structure": {"cell": {"a": 4.89, "b": 4.875, "c": 6.939, "alpha": 83.46, "beta": 89.16, "gamma": 60.64}, "sites": [["Li", "2i", 0.3061, 0.3878, 0.7152], ["Fe", "1a", 0, 0, 0], ["P", "2i", 0.3526, 0.2808, 0.2401], ["O", "2i", 0.0676, 0.6045, 0.167], ["O", "2i", 0.3269, 0.009, 0.1662], ["O", "2i", 0.3292, 0.2597, 0.4633], ["O", "2i", 0.3374, 0.7325, 0.8187]], "relaxed_in": "r²SCAN+U (U = 2.5 eV on Fe)", "starting_structure": "a calculated one from the Alexandria database"}, "ground_state": {"method": "r²SCAN+U", "program": "dft", "energy_above_hull_meV_per_atom": 80, "band_gap_eV": 1.47, "magnetic_order": "antiferromagnetic"}, "run_times": {"this_property": ["HSE06 single point with band energies (26 atoms, 30 k-points, bands at 6 k-points, spin-polarised): 52 s on 16 vCPUs (Intel Xeon)."]}}